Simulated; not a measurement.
{"formula": "RbAcTa2O7", "space_group": "P4/mmm", "property": "spin–orbit splittings at the band edges", "method": {"name": "r²SCAN with spin–orbit coupling", "program": "dft", "known_error": "In our tests on 11 semiconductors with no atom heavier than tellurium, r²SCAN's split-off energies were typically 5% under the measured ones (in Carrier and Wei, arXiv:cond-mat/0403409), while its gaps are usually too narrow, and its spin splittings have had only one test against measurement (Sakano et al., arXiv:1205.3005)."}, "notes": ["The bands, and so the gap, were made self-consistent with spin–orbit coupling, with no atom moved.", "The crystal has an inversion, which with time reversal keeps every level twofold, so no band's spins are split.", "The remaining notes are on the crystal's structure and ground state.", "The gap in r²SCAN is typically 20 to 30% too narrow, by our tests."], "structure": {"cell": {"a": 3.898, "c": 11.342}, "sites": [["Rb", "1a", 0, 0, 0], ["Ac", "1b", 0, 0, 0.5], ["Ta", "2h", 0.5, 0.5, 0.2918], ["O", "1d", 0.5, 0.5, 0.5], ["O", "2h", 0.5, 0.5, 0.1351], ["O", "4i", 0, 0.5, 0.3286]], "relaxed_in": "r²SCAN", "starting_structure": "a calculated one from the Alexandria database"}, "values": {"r²SCAN_gap_without_the_coupling_eV": 2.87, "r²SCAN_gap_with_the_coupling_eV": 2.78, "valence_top_at": "M", "conduction_bottom_at": "Γ", "valence_spin_splitting_meV": 0, "valence_spin_splitting_coefficient_α_eV_Å": 0, "conduction_spin_splitting_meV": 0, "conduction_spin_splitting_coefficient_α_eV_Å": 0}, "ground_state": {"method": "r²SCAN", "program": "dft", "energy_above_hull_meV_per_atom": 6, "magnetic_order": "none"}, "notes_on_the_results": {"notes": ["Without the coupling, neither edge is a threefold level that lies clear of the other bands, so no split-off energy is given."]}, "run_times": {"this_property": ["r²SCAN+SOC single point with band energies (11 atoms, 50 k-points, with a search for the band edges over many further k-points): 39 s on 16 vCPUs (AMD EPYC)."]}}